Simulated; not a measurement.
{"formula": "La6Pd2Ga", "space_group": "Immm", "property": "orbital make-up of the electronic states", "method": {"name": "r²SCAN, with Löwdin's projections of the states", "program": "our DFT code", "known_error": "In our tests on 61 crystals, our DFT code and VASP agreed within 0.05 eV on a centre and 1 point on a share nine times in ten, but another choice of orbitals often changes a share by 10 to 60% of itself, and typically moves a centre by 0.1 eV, or by 0.3 for an early metal's d and 0.7 for a metal's p."}, "notes": ["Our DFT code projects the states on free atoms' orbitals, made orthogonal by Löwdin's method, and our own script averages over energy, so counts and shares are approximate.", "A shell's centre is the mean energy of the middle 80% of its filled states, over all its element's atoms, and its marks are the means around their 10% and 90% points. Its count includes its share of the bonds, so a formally empty shell has one too.", "Energies are from the Fermi level, and states are counted down to −12 eV, or −17 for La 5d, Ga 4s and Ga 4p. A shell may have gaps between its marks, so its centre is a mean and needn't be a level. Weight in a distant band can pull a mark far out, and the centre too.", "Densities of states are of both spins, and are converged to about 5%, except beside narrow peaks and in dips. Those at the Fermi level are averaged over about 0.1 eV, so beside a steep edge they take in its tail.", "The rest of the states lies in shells that aren't named, such as most elements' outer s, or in no orbital, as between the atoms. Most metals' empty p shells aren't projected on, so their neighbours' counts and shares take in part of that weight.", "The d shell of La is wide enough to take in part of the neighbours' states, so its weight in the filled states and at the Fermi level can be too high.", "The f shell of La is empty in the free atom, so its count is mixed in from other states, and its weight in the filled states and at the Fermi level depends much on the projection."], "caution": "The crystal's structure or ground state is in some doubt; see the notes after the results.", "values": {"filled_shells": {"La 5d": {"electrons_per_atom": 2.2, "centre_eV": -1.49, "lower_mark_eV": -3.9, "upper_mark_eV": -0.3}, "La 4f": {"electrons_per_atom": 0.1, "centre_eV": -1.51, "lower_mark_eV": -3.8, "upper_mark_eV": -0.1}, "Pd 4d": {"electrons_per_atom": 9.1, "centre_eV": -3.68, "lower_mark_eV": -4.2, "upper_mark_eV": -3.1}, "Ga 4s": {"electrons_per_atom": 1.2, "centre_eV": -6.0, "lower_mark_eV": -6.3, "upper_mark_eV": -4.0}, "Ga 4p": {"electrons_per_atom": 2.1, "centre_eV": -1.45, "lower_mark_eV": -2.8, "upper_mark_eV": -0.5}}, "states_at_the_fermi_level_per_eV_per_atom": 0.92, "mean_states_per_eV_per_atom_in_ranges_from_the_fermi_level": {"−1.5 to 0 eV": 0.86, "−0.3 to 0 eV": 0.78, "0 to 0.3 eV": 1.23, "0 to 1.5 eV": 1.59}, "shares_at_the_fermi_level_percent": {"La 5d": 71, "La 4f": 8, "Ga 4p": 4, "Pd 4d": 3, "Ga 4s": 1, "the rest": 13}, "states_at_the_fermi_level_per_eV_per_atom_of_its_element": {"La 5d": 0.98, "La 4f": 0.12, "Pd 4d": 0.12, "Ga 4s": 0.042, "Ga 4p": 0.33}}, "structure": {"cell": {"a": 9.682, "b": 10.563, "c": 10.694}, "sites": [["La", "8l", 0, 0.3156, 0.2442], ["La", "8m", 0.1926, 0, 0.1598], ["La", "8n", 0.2847, 0.3317, 0], ["Pd", "4g", 0, 0.1988, 0], ["Pd", "4i", 0, 0, 0.3628], ["Ga", "2b", 0, 0.5, 0.5], ["Ga", "2d", 0.5, 0, 0.5]], "relaxed_in": "r²SCAN", "starting_structure": "a calculated one from the Alexandria database"}, "ground_state": {"method": "r²SCAN", "program": "our DFT code", "energy_above_hull_meV_per_atom": 44, "magnetic_order": "none"}, "notes_on_the_results": {"notes": ["Within 1.5 eV of the Fermi level the density of states, per eV and atom and averaged over about 0.1 eV, is highest (2.33) at the upper end of that range. Within 1.5 eV of the Fermi level it is lowest (0.76) at −0.25 eV.", "The remaining notes are on the crystal's structure and ground state.", "The crystal's relaxation moved far from the starting structure."]}, "run_times": {"this_property": ["Our DFT code, r²SCAN single point with density of states (18 atoms, 5×5×5 k-mesh, 9×9×9 k-mesh for the density of states): 4.1 min on 16 vCPUs (Intel Xeon)."]}}